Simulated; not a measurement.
{"formula": "Ga2S3", "space_group": "Cc", "property": "infrared spectrum", "method": {"name": "r²SCAN, from the harmonic vibrations at Γ and the Born charges", "program": "dft", "known_error": "In our tests of r²SCAN on 200 measured infrared and Raman lines of 41 crystals, half of the frequencies were within 1.6% and nine in ten within 7%, soft ones worst, but no intensity was compared with a measurement."}, "notes": ["By symmetry, the optical modes are 13A′ + 14A″, seen in both Raman and infrared spectra.", "The lines are at their harmonic, transverse frequencies. Stability away from Γ wasn't calculated. Only some are described one by one, mostly the strongest. Intensities are areas, averaged over directions and for a mole of the formula as it's written. A relative one has the largest as 100. Brackets give the direction of the field that is absorbed. Only the main shares of the kinetic energy are given. A line with no motion named may still stretch bonds.", "The remaining notes are on the crystal's structure and ground state.", "The gap in r²SCAN is typically 20 to 30% too narrow, by our tests."], "values": {"infrared_active_lines": 27, "strongest_line_cm-1": 304, "its_intensity_km_per_mol": 424, "total_intensity_km_per_mol": 1606, "highest_polar_longitudinal_frequency_cm-1": 432, "lines": [{"frequency_cm-1": 74, "symmetry": "A′ (⊥ b)", "relative_intensity": 1, "raman_active": true, "kinetic_energy": "Ga 58%, S 42%"}, {"frequency_cm-1": 89, "symmetry": "A′ (⊥ b)", "relative_intensity": 11, "raman_active": true, "kinetic_energy": "S 70%, Ga 30%"}, {"frequency_cm-1": 275, "symmetry": "A′ (⊥ b)", "relative_intensity": 17, "raman_active": true, "kinetic_energy": "S 51%, Ga 49%"}, {"frequency_cm-1": 304, "symmetry": "A′ (⊥ b)", "relative_intensity": 100, "raman_active": true, "kinetic_energy": "S 72%, Ga 28%", "motion": "stretches Ga–S"}, {"frequency_cm-1": 320, "symmetry": "A″ (∥ b)", "relative_intensity": 51, "raman_active": true, "kinetic_energy": "S 80%, Ga 20%", "motion": "stretches Ga–S"}, {"frequency_cm-1": 326, "symmetry": "A′ (⊥ b)", "relative_intensity": 22, "raman_active": true, "kinetic_energy": "S 86%", "motion": "stretches Ga–S"}, {"frequency_cm-1": 326, "symmetry": "A′ (⊥ b)", "relative_intensity": 32, "raman_active": true, "kinetic_energy": "S 78%, Ga 22%", "motion": "stretches Ga–S"}, {"frequency_cm-1": 348, "symmetry": "A′ (⊥ b)", "relative_intensity": 32, "raman_active": true, "kinetic_energy": "S 88%", "motion": "stretches Ga–S"}, {"frequency_cm-1": 405, "symmetry": "A″ (∥ b)", "relative_intensity": 43, "raman_active": true, "kinetic_energy": "S 79%, Ga 21%", "motion": "stretches Ga–S"}, {"frequency_cm-1": 405, "symmetry": "A′ (⊥ b)", "relative_intensity": 15, "raman_active": true, "kinetic_energy": "S 80%, Ga 20%", "motion": "stretches Ga–S"}], "all_absorbing_lines_cm-1": [74, 82, 89, 100, 115, 115, 142, 146, 147, 158, 173, 226, 263, 275, 283, 304, 320, 326, 326, 329, 346, 348, 349, 384, 384, 405, 405], "their_relative_intensities": [1, 0, 11, 2, 2, 1, 0, 6, 1, 5, 3, 6, 0, 17, 8, 100, 51, 22, 32, 8, 2, 32, 4, 0, 10, 43, 15]}, "measured": ["Measured on Ga2S3 (γ, F-43m): zone-centre LO phonon 10.8 THz (298 K, infrared reflectivity).", "Measured on Ga2S3 (γ, F-43m): zone-centre LO phonon 10.8 THz, or 360 cm⁻¹ (298 K, infrared reflectivity)."], "structure": {"cell": {"a": 11.254, "b": 6.458, "c": 7.059, "beta": 121.07}, "sites": [["Ga", "4a", 0, 0.0664, 0], ["Ga", "4a", 0.1591, 0.4023, 0.4903], ["S", "4a", 0.0303, 0.4128, 0.1076], ["S", "4a", 0.2021, 0.0893, 0.6343], ["S", "4a", 0.3631, 0.413, 0.117]], "relaxed_in": "r²SCAN", "starting_structure": "a measured one from the Crystallography Open Database"}, "ground_state": {"method": "r²SCAN", "program": "dft", "energy_above_hull_meV_per_atom": 0, "magnetic_order": "none"}, "notes_on_the_results": {"notes": ["The Born charges, as means over directions and each element's atoms, are 2.66 for Ga and −1.77 for S."]}, "run_times": {"this_property": ["r²SCAN DFPT Γ-point phonons, permittivity and Born charges with their ground state (10 atoms, 72 k-points, 192-point k-mesh for the field's response in a reduced basis): 3.8 min on 16 vCPUs (AMD EPYC)."]}}